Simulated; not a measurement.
{"formula": "CsCa2Br5", "space_group": "Immm", "property": "effective masses", "method": {"name": "r²SCAN+rVV10 without spin–orbit coupling or phonons, as the bare bands' conductivity masses, averaged over each edge's carriers at 300 K", "program": "The DFT code and BoltzTraP2 26.3.1", "known_error": "We have no test on bands as narrow as its holes', whose masses depend strongly on the functional, and whose real carriers often hop as small polarons, while in our tests the electrons' masses of 12 semiconductors were 8% off HSE06's."}, "notes": ["A carrier's mass is the harmonic mean over directions.", "The distance to the next band is the least at one k-point, among the states within 0.1 eV of the edge.", "Coordinates of k are in the reciprocal axes of the conventional cell.", "The remaining notes are on the crystal's structure and ground state.", "The gap of a halide in r²SCAN+rVV10 is typically 25 to 35% too narrow, by our tests."], "values": {"electron_mass_mₑ": 0.73, "electron_masses_by_direction_mₑ": {"along a": 0.49, "along c": 0.91, "along b": 1.0}, "electron_density_of_states_mass_mₑ": 0.75, "effective_density_of_conduction_states_at_300_K_per_cm3": 1.6e+19, "conduction_bottom_at": "zone-boundary point k = (0, 0, 1)", "distance_to_the_next_conduction_band_eV": 0.45, "hole_mass_mₑ": 6.5, "hole_masses_by_direction_mₑ": {"along a": 4.0, "along c": 8.8, "along b": 11}, "hole_density_of_states_mass_mₑ": 8.5, "effective_density_of_valence_states_at_300_K_per_cm3": 6.3e+20, "valence_top_at": "Γ", "distance_to_the_next_valence_band_eV": 0.08}, "structure": {"cell": {"a": 4.432, "b": 7.441, "c": 15.565}, "sites": [["Cs", "2a", 0, 0, 0], ["Ca", "4j", 0.5, 0, 0.3154], ["Br", "2d", 0.5, 0, 0.5], ["Br", "8l", 0, 0.2594, 0.3427]], "relaxed_in": "r²SCAN+rVV10", "starting_structure": "a calculated one from the Alexandria database"}, "ground_state": {"method": "r²SCAN+rVV10", "program": "dft", "energy_above_hull_meV_per_atom": 24, "magnetic_order": "none"}, "run_times": {"this_property": ["r²SCAN+rVV10 single point with band energies, 2 runs (8 atoms, 45 k-points): 7 s (bands at 48 k-points) and 7 s (bands at 1 k-point) on 4 vCPUs.", "r²SCAN+rVV10 single point with band energies, 4 runs (8 atoms, 45 k-points): from 5 s (bands at 177 k-points) to 22 s (bands at 320 k-points) on 16 vCPUs, summing to 49 s.", "BoltzTraP2, band interpolation and Boltzmann transport (8 atoms, 5 bands, 460 irreducible k-points): 4 s on 4 vCPUs (AMD EPYC).", "Together these used 14 vCPU-minutes."]}}